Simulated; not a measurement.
{"formula": "TiCoPtIn", "space_group": "F-43m", "property": "magnetocrystalline anisotropy and orbital moments", "method": {"name": "r²SCAN with spin–orbit coupling, by second variation with a local stand-in for r²SCAN's exchange–correlation kernel in the spins' response", "program": "dft", "known_error": "We haven't tested its orbital moments against measurements."}, "notes": ["Orbital moments are means over a site's atoms, within atomic spheres, in second variation, and positive where parallel to the atom's spin.", "The finest k-mesh has 729 points, with 47 empty bands and a smearing of 0.1 eV.", "The remaining notes are on the crystal's structure and ground state.", "r²SCAN puts the magnetic metals Cr, Fe and Co too low in energy beside many of their compounds, so one that has been made can seem unstable, most of all where that element is among its competing phases.", "r²SCAN can give a metal moments that are too large, or that the real one lacks, and can choose the wrong order."], "caution": "The crystal's structure or ground state is in some doubt; see the notes after the results.", "structure": {"cell": {"a": 6.291}, "sites": [["Ti", "4a", 0, 0, 0], ["Co", "4c", 0.25, 0.25, 0.25], ["Pt", "4d", 0.75, 0.75, 0.75], ["In", "4b", 0.5, 0.5, 0.5]], "relaxed_in": "r²SCAN", "starting_structure": "a calculated one from the Alexandria database"}, "values": {"anisotropy_constant_MJ_per_m3": null, "spin_magnetisation_T": 0.37, "orbital_moments_μB": {"spins along a": {"Ti": 0.011, "Co": 0.038, "Pt": 0.017}}}, "ground_state": {"method": "r²SCAN", "program": "dft", "energy_above_hull_meV_per_atom": 13, "magnetic_order": "ferromagnetic", "kind_of_order_is_decided_in_this_method": false}, "notes_on_the_results": {"notes": ["Spin–orbit coupling is added to the collinear state by second variation. In r²SCAN the spin moments within atomic spheres are Ti 0.11, Co 1.76, Pt 0.16 μB.", "The crystal and its order are cubic, so to second order in the coupling no direction is favoured. The fourth-order constant that is left isn't calculated. In a metal it is usually some hundredths of a MJ/m³, but can be much more where an atom has a large orbital moment.", "The remaining notes are on the crystal's structure and ground state.", "The magnetic order is undecided, since the lowest states are too close to rank with confidence."]}, "run_times": {"this_property": ["r²SCAN single point with force-theorem magnetic anisotropy (4 atoms, 9×9×9 k-mesh, spin-polarised): 51 s on 4 vCPUs (Intel Xeon)."]}}